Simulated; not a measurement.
{"formula": "V6O5F19", "space_group": "P1", "property": "magnetic ground state among collinear orders", "method": {"name": "r²SCAN+U+rVV10 (U = 1 eV on V)", "program": "dft", "known_error": "On oxides and halides with a U in our tests, it told rightly whether a magnet has a net moment or is an antiferromagnet in 158 of 184, missed measured ordered moments by 0.3 μB on average, and gave an order to 10 of 11 that really have none. Its competing phases and elements may have used any of our builds. Put on one zero, their energies agreed within 0.13 meV per atom in nine of ten, but about one magnetic run in fifty ended in another state."}, "notes": ["The moments are spins alone, and a site's is that within a sphere whose radius is about 0.4 of its atom's shortest bond.", "A label such as V2 counts that element's sites, in the structure's order.", "In our tests on five chlorides and bromides, the gap in r²SCAN with a U was up to 1.5 eV too narrow. We have tested no fluoride, whose gap may be several eV too narrow.", "A U can give moments to a compound with one d electron that really has none, as it does the metal SrVO₃, and VO₂, whose ions really pair."], "caution": "Some of these results are doubtful; see the notes after them.", "values": {"magnetic_order": "antiferromagnetic", "kind_of_order_is_decided_in_this_method": true, "net_moment_μB_per_formula_unit": 0.0, "site_moments_μB": {"V2": [0.74, -0.74], "V4": [0.04, -0.04], "F3": [0.04, -0.04], "F19": [0.04, -0.04]}, "list_of_orders": [{"order": "the ground state's order (spins opposed in none of the V2–V2 pairs at 5.04 Å, all at 5.38 Å and none at 13.73 Å)", "energy_meV_per_magnetic_atom": -1.4}, {"order": "spins opposed in none of the V2–V2 pairs at 5.04 Å, all at 5.38 Å and all at 13.73 Å", "energy_meV_per_magnetic_atom": -1.4}, {"order": "spins opposed in all of the V2–V2 pairs at 5.04 Å, all at 5.38 Å and none at 13.73 Å", "energy_meV_per_magnetic_atom": -1.3}, {"order": "spins opposed in all of the V2–V2 pairs at 5.04 Å, all at 5.38 Å and all at 13.73 Å", "energy_meV_per_magnetic_atom": -1.3}, {"order": "parallel spins", "energy_meV_per_magnetic_atom": 0}]}, "structure": {"cell": {"a": 5.042, "b": 5.377, "c": 13.729, "alpha": 81.16, "beta": 89.94, "gamma": 89.49}, "sites": [["V", "1a", 0, 0, 0], ["V", "1a", -0.0065, 0.5608, 0.6661], ["V", "1a", 0.0994, 0.273, 0.3426], ["V", "1a", 0.4783, 0.0303, 0.6728], ["V", "1a", 0.535, 0.5018, 0.9998], ["V", "1a", 0.5976, 0.742, 0.3266], ["O", "1a", 0.3403, 0.4478, 0.3666], ["O", "1a", 0.3092, 0.7786, 0.7], ["O", "1a", 0.7083, 0.7518, 0.9709], ["O", "1a", 0.84, 0.5648, 0.3021], ["O", "1a", 0.8241, 0.2517, 0.9713], ["F", "1a", 0.1255, 0.284, 0.2163], ["F", "1a", 0.1204, 0.9428, 0.8867], ["F", "1a", 0.1285, 0.6185, 0.5493], ["F", "1a", 0.2011, 0.2583, 0.7005], ["F", "1a", 0.2267, 0.6226, 0.0362], ["F", "1a", 0.2328, -0.0375, 0.3689], ["F", "1a", 0.3049, 0.1191, 0.0366], ["F", "1a", 0.403, 0.78, 0.2207], ["F", "1a", 0.403, 0.1248, 0.5495], ["F", "1a", 0.4119, 0.4433, 0.8873], ["F", "1a", 0.6253, 0.725, 0.4532], ["F", "1a", 0.6241, 0.065, 0.7844], ["F", "1a", 0.6276, 0.3902, 0.1201], ["F", "1a", 0.7055, 0.3878, 0.6357], ["F", "1a", 0.7304, 0.0492, 0.3009], ["F", "1a", 0.7934, 0.8806, 0.635], ["F", "1a", 0.9015, 0.8895, 0.1197], ["F", "1a", 0.9051, 0.2338, 0.4487], ["F", "1a", 0.9103, 0.5622, 0.7883]], "relaxed_in": "r²SCAN+U+rVV10 (U = 1 eV on V)", "starting_structure": "a calculated one from the Materials Project"}, "ground_state": {"method": "r²SCAN+U+rVV10", "program": "dft", "energy_above_hull_meV_per_atom": 21}, "notes_on_the_results": {"notes": ["By their coarse meshes of k-points, the list's energies can be several meV off.", "The crystal's relaxation moved far from the starting structure.", "Another structure of this formula, one from the Materials Project in space group P1 too but with its atoms arranged differently, lies 5 meV per atom below the crystal.", "Spins are parallel out to 5.04 Å, and opposed in all of the V2–V2 pairs at 5.38 Å and in all at 7.34 Å. The spins form alternating (010) layers, 5.3 Å apart.", "This is the lowest state found from 13 collinear starts. The list's distances and energies, per magnetic atom, are from rougher runs with fewer k-points, on the structure relaxed from parallel spins. With the full k-points, and relaxed only where that promised a gain, this state lies 1.4 meV per magnetic atom below parallel spins. Relaxing this order promised next to no gain, so its structure is the one to which the parallel start relaxed. The list leaves out further states, from −0.1 up. The atoms that count as magnetic here are 1/6 of the V.", "The electrons with a U may settle in several states, and this is the lowest that a search found in this cell."]}}